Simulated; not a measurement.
{"formula": "La3U2Tc4", "space_group": "C2/m", "property": "relaxed structure and formation energy", "method": {"name": "r²SCAN", "program": "dft", "known_error": "On compounds of Pa to Cm in our tests, with or without rVV10, it missed over 50 measured formation enthalpies by 0.07 to 0.08 eV per atom and 147 volumes by 2.2% on average. Its competing phases and elements may have used any of our builds. Put on one zero, their energies agreed within 0.13 meV per atom in nine of ten, but about one magnetic run in fifty ended in another state."}, "notes": ["A learned potential took the relaxation's first steps, and DFT finished it. No distortion of lower symmetry was looked for, except any that an order of spins or orbitals brings, so the crystal may be unstable against one.", "The values with spin–orbit coupling rest on a further run, with no atom moved. All the others leave it out. With Pa to Cm we haven't tested the coupling's effect on the formation energy against measurement, and it can differ much between functionals and between programs.", "The hull is built from a list of measured and predicted phases of these elements, in the same method. Most of those were relaxed by a learned potential and then loosely by DFT, which in a few left the potential's cell as it was.", "In our tests the cohesive energies of 22 transition metals missed by 0.4 eV per atom on average, and a compound carries its elements' errors in proportion.", "In our tests the cohesive energies of Th to Cm missed by up to 1 eV per atom.", "The density takes Tc's mass number as 98.", "The states at the Fermi level are averaged over about 0.1 eV.", "A label such as La1 counts that element's sites, in the structure's order.", "Our list of phases has no other structure of this formula, so none was compared.", "DFT can miss strong correlation in the 5f bands of uranium, so the real states at the Fermi level may be quite different."], "structure": {"cell": {"a": 11.693, "b": 4.202, "c": 9.14, "beta": 103.56}, "sites": [["La", "2a", 0, 0, 0], ["La", "4i", 0.3756, 0, 0.6173], ["U", "4i", 0.3256, 0, 0.2225], ["Tc", "4i", 0.0915, 0, 0.645], ["Tc", "4i", 0.2642, 0, 0.9031]], "relaxed_in": "r²SCAN", "before_relaxation": {"source": "a calculated one from the Alexandria database", "space_group": "C2/m", "cell": {"a": 11.605, "b": 4.265, "c": 9.066, "beta": 103.21}, "sites": [["La", "2a", 0, 0, 0], ["La", "4i", 0.3744, 0, 0.6161], ["U", "4i", 0.3282, 0, 0.2197], ["Tc", "4i", 0.0898, 0, 0.6445], ["Tc", "4i", 0.2718, 0, 0.9055]]}}, "values": {"formation_energy_eV_per_atom": -0.132, "energy_above_hull_meV_per_atom": 54, "cohesive_energy_eV_per_atom": 5.44, "band_gap_eV": 0.0, "states_at_fermi_level_per_eV_per_atom": 0.94, "unenhanced_sommerfeld_coefficient_mJ_per_K2_per_mol_of_atoms": 2.21, "density_g_per_cm3": 9.77, "volume_Å3_per_atom": 24.26, "magnetic_order": "none", "formation_energy_with_spin_orbit_eV_per_atom": -0.136, "band_gap_with_spin_orbit_eV": 0.0, "states_at_fermi_level_with_spin_orbit_per_eV_per_atom": 1.0, "dimensions_of_bonding": 3, "is_polar": false, "nearest_neighbours_Å": {"U–Tc": 2.5, "La–Tc": 3.18}, "neighbours": {"La1": "8 Tc (6 at 3.41 and 2 at 3.65 Å), 6 U (4 at 3.83 and 2 at 3.87 Å) and 6 La (4 at 4.05 and 2 at 4.20 Å)", "La2": "6 Tc at 3.18 to 3.39 Å, 4 U (1 at 3.46, 1 at 3.52 and 2 at 3.70 Å) and 5 La (2 at 3.83, 1 at 4.00 and 2 at 4.05 Å)", "U": "5 Tc (4 at 2.50 and 1 at 2.84 Å) and 7 La at 3.46 to 3.87 Å", "Tc1": "2 U at 2.50 Å, 2 Tc at 2.72 and 2.99 Å and 6 La at 3.25 to 3.65 Å", "Tc2": "3 U (2 at 2.50 and 1 at 2.84 Å), 3 Tc (1 at 2.72 and 2 at 2.82 Å) and 4 La (1 at 3.18 and 3 at 3.41 Å)"}, "lowest_mixture_of_other_formulas": [{"formula": "LaUTc2", "space_group": "R-3m", "share_of_atoms": 0.889, "formation_energy_eV_per_atom": -0.209, "structure_is_by_analogy": true}, {"formula": "La", "share_of_atoms": 0.111}], "energy_above_that_mixture_meV_per_atom": 54}, "notes_on_the_results": {"notes": ["The formation energy is relative to double hcp La, α-U and hcp Tc.", "Technetium and uranium have no stable isotopes, so this crystal is radioactive.", "No lower state came from starting with parallel or opposed spins."]}, "run_times": {"relaxation_and_ground_state": ["The learned potential PET-OMat, first guess at the structure, which DFT may not use (9 atoms): 12 s on 4 vCPUs (AMD EPYC).", "r²SCAN single point, 5 runs (9 atoms): from 17 s (162 k-points, light settings) to 46 s (180 k-points, light settings) on 4 vCPUs (Intel Xeon), summing to 2.1 min.", "r²SCAN single point, 18 runs: from 7 s (9 atoms, 162 k-points, spin-polarised, light settings) to 62 s (18 atoms, 90 k-points, spin-polarised, light settings) on 16 vCPUs, summing to 7.5 min.", "r²SCAN relaxation (9 atoms, 200 k-points, 8 steps): 2.1 min on 16 vCPUs (Intel Xeon).", "r²SCAN single point with band energies (9 atoms, 225 k-points, bands at 314 k-points): 96 s on 16 vCPUs (Intel Xeon).", "r²SCAN single point with density of states (9 atoms, 108 k-points, 864-point k-mesh for the density of states): 12 s on 16 vCPUs (Intel Xeon).", "r²SCAN+SOC single point with density of states (9 atoms, 108 k-points, 864-point k-mesh for the density of states): 77 s on 16 vCPUs (Intel Xeon).", "Together these used 3.5 vCPU-hours."]}}